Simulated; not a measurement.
{"formula": "MgZrIr2", "space_group": "P4/mmm", "property": "orbital make-up of the electronic states", "method": {"name": "r²SCAN, with Löwdin's projections of the states", "program": "our DFT code", "known_error": "In our tests on 61 crystals, our DFT code and VASP agreed within 0.05 eV on a centre and 1 point on a share nine times in ten, but another choice of orbitals often changes a share by 10 to 60% of itself, and typically moves a centre by 0.1 eV, or by 0.3 for an early metal's d and 0.7 for a metal's p."}, "notes": ["Our DFT code projects the states on free atoms' orbitals, made orthogonal by Löwdin's method, and our own script averages over energy, so counts and shares are approximate.", "A shell's centre is the mean energy of the middle 80% of its filled states, over all its element's atoms, and its marks are the means around their 10% and 90% points. Its count includes its share of the bonds, so a formally empty shell has one too.", "Energies are from the Fermi level, and states are counted down to −12 eV, or −17 for Zr 4d. A shell may have gaps between its marks, so its centre is a mean and needn't be a level. Weight in a distant band can pull a mark far out, and the centre too.", "Densities of states are of both spins, and are converged to about 5%, except beside narrow peaks and in dips. Those at the Fermi level are averaged over about 0.1 eV, so beside a steep edge they take in its tail.", "The rest of the states lies in shells that aren't named, such as most elements' outer s, or in no orbital, as between the atoms. Most metals' empty p shells aren't projected on, so their neighbours' counts and shares take in part of that weight.", "These states are calculated without spin–orbit coupling, which would split Ir 5d."], "structure": {"cell": {"a": 3.248, "c": 6.203}, "sites": [["Mg", "1a", 0, 0, 0], ["Zr", "1b", 0, 0, 0.5], ["Ir", "2h", 0.5, 0.5, 0.2475]], "relaxed_in": "r²SCAN", "starting_structure": "a calculated one from the Open Quantum Materials Database"}, "values": {"filled_shells": {"Zr 4d": {"electrons_per_atom": 3.0, "centre_eV": -3.59, "lower_mark_eV": -5.4, "upper_mark_eV": -1.4}, "Ir 5d": {"electrons_per_atom": 8.2, "centre_eV": -3.13, "lower_mark_eV": -4.8, "upper_mark_eV": -1.6}}, "states_at_the_fermi_level_per_eV_per_atom": 0.29, "mean_states_per_eV_per_atom_in_ranges_from_the_fermi_level": {"−1.5 to 0 eV": 0.33, "−0.3 to 0 eV": 0.18, "0 to 0.3 eV": 0.29, "0 to 1.5 eV": 0.6}, "shares_at_the_fermi_level_percent": {"Ir 5d": 68, "Zr 4d": 12, "the rest": 20}, "states_at_the_fermi_level_per_eV_per_atom_of_its_element": {"Zr 4d": 0.14, "Ir 5d": 0.4}}, "ground_state": {"method": "r²SCAN", "program": "our DFT code", "energy_above_hull_meV_per_atom": 42, "magnetic_order": "none"}, "notes_on_the_results": {"notes": ["Within 1.5 eV of the Fermi level the density of states, per eV and atom and averaged over about 0.1 eV, is highest (0.92) at the upper end of that range. Within 1.5 eV of the Fermi level it is lowest (0.19) at −0.10 eV.", "The remaining notes are on the crystal's structure and ground state.", "The crystal lies 42 meV per atom above another structure of this formula, one from the Materials Project in space group Fm-3m."]}, "run_times": {"this_property": ["Our DFT code, r²SCAN single point with density of states (4 atoms, 726 k-points, 4,400-point k-mesh for the density of states): 22 s on 4 vCPUs (Intel Xeon)."]}}